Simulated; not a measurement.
{"formula": "La7Zn3N2", "space_group": "Cmmm", "property": "optical response and colour of a metal", "method": {"name": "r²SCAN", "program": "dft", "known_error": "In our tests on 21 metals, its reflectance near 633 nm missed the measured one by 4 percentage points in the median, but by 19 to 28 in copper, TiN and AuAl₂, and in an earlier test by 38 in VN."}, "notes": ["The spectrum is that of independent particles, without local fields or spin–orbit coupling. The free electrons' damping isn't calculated, but taken as 0.1 eV. The transitions between bands are smeared by 0.1 eV, and their lifetimes, which would smooth peaks and dips, are left out.", "A reflectance is a flat surface's at normal incidence, and the colour is that of its mirror reflection in daylight. They and ε are means over polarisations. The film is free-standing and has that mean ε, and the sunlight is AM1.5G. The sphere is far smaller than the wavelength, and a value for a range is a mean over photon energy.", "r²SCAN misplaces the f levels of La, so the transitions from or to them are unreliable.", "The lowest plasmon is taken as the first energy at which ε₁ rises through zero with an ε₂ under 2, or under 5 if that zero is sharp. The strongest peak of energy loss can lie far higher. Over 8 eV ε₁ often grazes zero, so the plasmon can be many eV wide, and another zero could have counted. Its energy hasn't been tested against measurement."], "values": {"unscreened_plasma_energy_of_free_electrons_eV": 3.03, "least_unscreened_plasma_energy_over_polarisations_eV": 2.56, "polarisation_of_plasmon_and_onset": "along a", "lowest_plasmon_eV": 11.48, "interband_onset_eV": null, "reflectance_percent": {"450 nm": 55, "550 nm": 60, "633 nm": 60, "650 nm": 60}, "permittivity_at_633_nm": {"ε1": -6.7, "ε2": 18}, "interband_ε2": {"0.5 eV": 70, "0.75 eV": 47, "1 eV": 30, "1.25 eV": 26, "1.5 eV": 26, "2 eV": 17, "3 eV": 6.3, "5 eV": 7.4}, "plasmonic_quality_−ε1/ε2_at_633_nm": 0.38, "colour_CIELAB": {"L*": 82, "a*": -2, "b*": 5, "C*": 6}, "sunlight_absorbed_by_an_opaque_piece_percent": 40, "daylight_through_a_10_nm_film_percent": 29, "width_of_hyperbolic_range_eV": 0.0, "absorption_of_a_small_sphere_in_water_um2_per_um3": {"400 to 700 nm": 26, "700 to 1350 nm": 5.5}, "mean_interband_ε2_from_800_to_2500_nm": 37}, "structure": {"cell": {"a": 5.087, "b": 24.334, "c": 5.035}, "sites": [["La", "2a", 0, 0, 0], ["La", "4i", 0, 0.2071, 0], ["La", "4i", 0, 0.3998, 0], ["La", "4j", 0, 0.1053, 0.5], ["Zn", "2c", 0.5, 0, 0.5], ["Zn", "4j", 0, 0.2992, 0.5], ["N", "4i", 0, 0.106, 0]], "relaxed_in": "r²SCAN", "starting_structure": "a calculated one from the Alexandria database"}, "ground_state": {"method": "r²SCAN", "program": "dft", "energy_above_hull_meV_per_atom": 75, "magnetic_order": "none"}, "notes_on_the_results": {"notes": ["The free electrons' plasma energy is 3.03 eV (3.6 along a, 2.6 along b and 2.8 along c). The plasmon is given for light polarised along a, where the crystal conducts best. That polarisation's ε₁ first rises through zero at 3.81 eV, but with an ε₂ of 4.8 that is too damped to count as a plasmon. With such a loss a zero counts only if its width is under a fifth of its energy, and this one's width is 1.68 eV. The lowest zero that is sharp, or has little loss, is the plasmon at 11.48 eV.", "Up to 8 eV, the mean ε₂ of the transitions between bands has a local peak of 7.9 at 4.8 eV. For light polarised along a, the ε₂ of the transitions between bands is already over 1 at 0.3 eV, the lowest energy that is looked at, so no onset is given. A clear window, in which it stays under 1 just above the plasmon, is looked for only where the plasmon lies under 5 eV.", "At 633 nm, depending on the polarisation, it reflects 63% along a, 58% along b and 59% along c, a contrast of 6 points by the unrounded values.", "Between 0.5 and 5 eV, a small sphere of it in water absorbs with its most prominent peak at 3.40 eV, where its cross-section for each volume is 57 μm² per μm³ and ε is −1.9 + 5.1i for the polarisation that absorbs most. The sphere's plasmon needs ε₁ near −3.5 and a small ε₂.", "From 3.50 eV to 3.81 eV, ε₁ is negative for one polarisation and positive for another, and that is the widest of several such stretches. But to count as hyperbolic it has to be larger in size than ε₂ in both, and no such range is 0.05 eV wide. Within that stretch it comes nearest at 3.62 eV, where ε is −0.85 + 5.0i along a, 1.0 + 5.6i along b and 0.65 + 5.2i along c."]}, "run_times": {"this_property": ["r²SCAN single point with independent-particle optics (12 atoms, 243 k-points, 234 bands, k·p interpolation between the k-points): 5.6 min on 4 vCPUs (AMD EPYC)."]}}